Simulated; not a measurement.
{"material": "amorphous Si₀.₆Lu₀.₄O₁.₈ on 4H-SiC", "family": "amorphous insulators on GaN and silicon carbide", "design": {"channel": "4H-SiC", "host": "Si", "guest": "Lu", "share": 0.4, "nitrogen": 0}, "what": "one cell of amorphous Si₀.₆Lu₀.₄O₁.₈", "formula": "Lu16O72Si24", "method": "Quenched from the melt with the learned potential PET-MAD, which also gave the vibrations, and relaxed with its cell in r²SCAN (our DFT code). The gap with vibrations is from one snapshot, so its difference from the gap at rest is noisy. A gap is at Γ. It passes over one filled level for every 20 anions, and up to as many empty ones that are spread over fewer than ten atoms. The optical permittivity is from r²SCAN in VASP.", "check_against_measurements": {"summary": "Barriers for holes were compared with 18 photoemission values from three groups, mostly of simple oxides on GaN. A change of insulator within one group's values was 0.63 eV off, against 1.03 eV for predicting no change, but among the metal oxides alone it was hardly better than predicting no change. Barriers for electrons failed the same check (1.6 eV off, no better than no change), and oxynitrides, the interface's own dipole and the other properties are unchecked.", "properties": {"barrier for holes": {"bar": "missed, with an error in a change of 0.63 eV, where 0.5 was allowed and predicting no change gives 1.03", "least_change_taken_as_resolved": "0.65 eV"}}, "failed": {"barrier for electrons": "an error in a change of 1.63 eV, against a bar of 0.50 and 1.60 for predicting no change"}}, "caveats": ["The hybrid's gaps of these glasses can miss those of real films by about 2 eV either way. Silica's is 9.9 eV against a measured 8.9 (Afanas'ev and Stesmans, 2000), and MgO's barriers on GaN are 2.3 eV for holes and 0.1 for electrons, against a measured 1.2 and 2.8 (Supardan and colleagues, 2019)."], "caution": "Some of these results are doubtful; see the notes after them.", "quench_ps": 13.8, "partly_crystallised": false, "density_g_cm3": 4.628, "optical_permittivity_zz": 2.581, "gap_ev": {"r2scan": 4.653, "hse06": 5.806, "dielectric_dependent_pbe0": 7.917, "dielectric_dependent_pbe0_with_vibrations": 7.746}, "cations": {"Lu": {"anions_around": 6.25, "median_bond_angstrom": 2.248}, "Si": {"anions_around": 4.0, "median_bond_angstrom": 1.629}}, "largest_force_left_ev_angstrom": 0.042, "structure_from_learned_potential": {"lattice_angstrom": [[11.885, 0.0, 0.0], [0.0, 11.885, 0.0], [0.0, 0.0, 11.885]], "sites_fractional": [["O", 0.8422, 0.3611, 0.5839], ["O", 0.9253, 0.8363, 0.0133], ["O", 0.824, 0.785, 0.2428], ["Si", 0.0329, 0.8676, 0.0903], ["Lu", 0.3004, 0.2068, 0.7891], ["O", 0.4858, 0.9574, 0.6271], ["O", 0.8778, 0.3718, 0.0109], ["Si", 0.2334, 0.7608, 0.662], ["Lu", 0.137, 0.3639, 0.2338], ["O", 0.0967, 0.999, 0.3755], ["Lu", 0.7939, 0.9652, 0.2022], ["O", 0.6294, 0.6941, 0.1599], ["O", 0.0382, 0.1935, 0.2745], ["Lu", 0.5197, 0.8431, 0.1172], ["Lu", 0.1048, 0.3799, 0.9399], ["Lu", 0.8635, 0.8897, 0.8001], ["Si", 0.0468, 0.119, 0.864], ["O", 0.9891, 0.1793, 0.5319], ["Si", 0.5653, 0.4497, 0.5142], ["O", 0.6218, 0.9292, 0.2552], ["O", 0.6891, 0.4985, 0.4903], ["O", 0.0802, 0.5542, 0.5673], ["Si", 0.6956, 0.2201, 0.2531], ["Si", 0.0758, 0.0646, 0.2566], ["O", 0.6394, 0.3145, 0.1697], ["O", 0.0858, 0.5967, 0.3375], ["O", 0.4939, 0.4143, 0.4046], ["Lu", 0.6649, 0.9559, 0.6345], ["O", 0.6186, 0.3396, 0.949], ["O", 0.3615, 0.1601, 0.9724], ["O", 0.7324, 0.7944, 0.6839], ["O", 0.1067, 0.029, 0.6306], ["O", 0.6785, 0.1015, 0.9904], ["O", 0.2826, 0.3455, 0.8976], ["O", 0.471, 0.218, 0.7437], ["Si", 0.8584, 0.8043, 0.3696], ["Si", 0.2145, 0.9489, 0.6138], ["O", 0.2138, 0.7831, 0.3317], ["O", 0.706, 0.8916, 0.0485], ["O", 0.5906, 0.1393, 0.2899], ["O", 0.79, 0.234, 0.8325], ["Lu", 0.7911, 0.7213, 0.0711], ["O", 0.0869, 0.3906, 0.4126], ["O", 0.5114, 0.9496, 0.9687], ["O", 0.2968, 0.0084, 0.5246], ["O", 0.7893, 0.1481, 0.1773], ["Si", 0.5836, 0.017, 0.35], ["Si", 0.0866, 0.1699, 0.6259], ["O", 0.8537, 0.9422, 0.3828], ["O", 0.2101, 0.2928, 0.086], ["Si", 0.4357, 0.0254, 0.5255], ["O", 0.4617, 0.1596, 0.5305], ["O", 0.3428, 0.7057, 0.6044], ["O", 0.9428, 0.0345, 0.8853], ["O", 0.7602, 0.6521, 0.9126], ["Lu", 0.8366, 0.1974, 0.6647], ["Lu", 0.2828, 0.0041, 0.0405], ["O", 0.1779, 0.0869, 0.8559], ["Lu", 0.9766, 0.9442, 0.5196], ["O", 0.9902, 0.9842, 0.1719], ["O", 0.585, 0.5031, 0.0674], ["Si", 0.3248, 0.2841, 0.0168], ["O", 0.9931, 0.7806, 0.3959], ["O", 0.6471, 0.0089, 0.4669], ["O", 0.4402, 0.6892, 0.0674], ["O", 0.1431, 0.9015, 0.024], ["O", 0.9066, 0.5057, 0.4395], ["O", 0.2667, 0.8831, 0.7227], ["O", 0.2059, 0.2262, 0.6381], ["O", 0.2775, 0.5009, 0.6451], ["Si", 0.0457, 0.5156, 0.4414], ["Si", 0.8247, 0.7282, 0.6099], ["Si", 0.524, 0.6113, 0.1359], ["Si", 0.0933, 0.7323, 0.3091], ["O", 0.3717, 0.9237, 0.1696], ["O", 0.9377, 0.7996, 0.6448], ["Lu", 0.8493, 0.1909, 0.9985], ["Si", 0.3625, 0.5752, 0.5662], ["O", 0.2989, 0.4089, 0.2807], ["Lu", 0.9269, 0.2946, 0.3921], ["O", 0.3372, 0.5638, 0.4336], ["Lu", 0.622, 0.192, 0.8515], ["O", 0.4499, 0.9905, 0.3905], ["O", 0.0276, 0.2167, 0.9577], ["O", 0.4313, 0.3412, 0.0788], ["Lu", 0.7438, 0.4913, 0.956], ["Si", 0.9275, 0.4492, 0.1176], ["O", 0.5807, 0.3405, 0.5938], ["Si", 0.5629, 0.3664, 0.0711], ["O", 0.0141, 0.188, 0.7431], ["O", 0.8518, 0.0097, 0.6492], ["O", 0.0523, 0.7641, 0.1817], ["O", 0.9392, 0.3853, 0.2343], ["O", 0.4656, 0.5566, 0.246], ["O", 0.0967, 0.4621, 0.7814], ["O", 0.6538, 0.1494, 0.6636], ["Si", 0.8152, 0.4875, 0.5423], ["O", 0.1603, 0.8322, 0.5632], ["O", 0.7942, 0.7462, 0.4749], ["O", 0.4922, 0.5403, 0.5874], ["Si", 0.1496, 0.5377, 0.6855], ["Si", 0.394, 0.4832, 0.3355], ["Lu", 0.2782, 0.942, 0.3182], ["O", 0.8306, 0.5921, 0.6305], ["O", 0.8387, 0.5505, 0.1067], ["O", 0.1992, 0.058, 0.1961], ["Si", 0.5399, 0.2169, 0.6251], ["O", 0.6951, 0.9633, 0.8284], ["O", 0.7568, 0.2665, 0.3623], ["O", 0.0606, 0.4711, 0.086], ["O", 0.1638, 0.6697, 0.7314], ["Si", 0.644, 0.9722, 0.9558]]}, "structure_after_r2scan": {"lattice_angstrom": [[11.945, -0.092, 0.0], [-0.092, 11.886, 0.562], [0.0, 0.562, 11.717]], "sites_fractional": [["O", 0.8464, 0.3483, 0.5686], ["O", 0.9247, 0.8415, 0.0147], ["O", 0.829, 0.7867, 0.2504], ["Si", 0.0291, 0.8834, 0.0894], ["Lu", 0.29, 0.2405, 0.7768], ["O", 0.4852, 0.9482, 0.6378], ["O", 0.8794, 0.3869, 0.9992], ["Si", 0.2366, 0.7411, 0.6614], ["Lu", 0.1347, 0.3658, 0.2357], ["O", 0.0944, 0.9942, 0.3787], ["Lu", 0.7894, 0.9705, 0.2142], ["O", 0.6257, 0.6961, 0.1719], ["O", 0.0351, 0.1933, 0.2702], ["Lu", 0.515, 0.8541, 0.1307], ["Lu", 0.1091, 0.39, 0.9425], ["Lu", 0.8548, 0.8524, 0.8241], ["Si", 0.0466, 0.1283, 0.8699], ["O", 0.9877, 0.1552, 0.5286], ["Si", 0.5692, 0.446, 0.512], ["O", 0.6184, 0.9276, 0.2706], ["O", 0.6927, 0.4961, 0.4847], ["O", 0.0932, 0.5485, 0.5553], ["Si", 0.6905, 0.222, 0.2454], ["Si", 0.0732, 0.0658, 0.2556], ["O", 0.6406, 0.329, 0.1635], ["O", 0.0921, 0.594, 0.3262], ["O", 0.4959, 0.4106, 0.406], ["Lu", 0.664, 0.9435, 0.6465], ["O", 0.6263, 0.3706, 0.9391], ["O", 0.3643, 0.1819, 0.9734], ["O", 0.7208, 0.7724, 0.6831], ["O", 0.1085, 0.0151, 0.6493], ["O", 0.6808, 0.1075, 0.9665], ["O", 0.2873, 0.3711, 0.8913], ["O", 0.4607, 0.2142, 0.7406], ["Si", 0.8677, 0.7943, 0.3788], ["Si", 0.2132, 0.9356, 0.6281], ["O", 0.2174, 0.7823, 0.34], ["O", 0.7061, 0.9023, 0.0641], ["O", 0.583, 0.139, 0.2805], ["O", 0.7875, 0.2556, 0.8193], ["Lu", 0.7879, 0.7281, 0.0898], ["O", 0.0722, 0.3852, 0.413], ["O", 0.5136, 0.9598, 0.9733], ["O", 0.2944, 0.0045, 0.5356], ["O", 0.7791, 0.1539, 0.1676], ["Si", 0.5803, 0.017, 0.3567], ["Si", 0.0869, 0.1566, 0.623], ["O", 0.8583, 0.9305, 0.3919], ["O", 0.2175, 0.3093, 0.0871], ["Si", 0.4321, 0.0207, 0.5341], ["O", 0.4624, 0.1553, 0.5286], ["O", 0.3412, 0.6937, 0.5939], ["O", 0.9362, 0.0518, 0.9017], ["O", 0.7859, 0.692, 0.9075], ["Lu", 0.8347, 0.1831, 0.6697], ["Lu", 0.2817, 0.0209, 0.0397], ["O", 0.1803, 0.1078, 0.8611], ["Lu", 0.9713, 0.9397, 0.5353], ["O", 0.9853, 0.9918, 0.1711], ["O", 0.5914, 0.5284, 0.0509], ["Si", 0.3302, 0.3032, 0.0126], ["O", 0.9995, 0.7669, 0.4015], ["O", 0.6495, 0.0119, 0.472], ["O", 0.4442, 0.7082, 0.0616], ["O", 0.136, 0.9264, 0.0179], ["O", 0.9079, 0.5245, 0.441], ["O", 0.2703, 0.8532, 0.7309], ["O", 0.2034, 0.2199, 0.6208], ["O", 0.2866, 0.4803, 0.6381], ["Si", 0.0441, 0.5125, 0.4354], ["Si", 0.8182, 0.7095, 0.6206], ["Si", 0.5241, 0.6199, 0.1284], ["Si", 0.0984, 0.733, 0.3114], ["O", 0.368, 0.9319, 0.1762], ["O", 0.9295, 0.7796, 0.6589], ["Lu", 0.8493, 0.1988, 0.9859], ["Si", 0.3683, 0.5677, 0.557], ["O", 0.2946, 0.3982, 0.2949], ["Lu", 0.9204, 0.281, 0.3906], ["O", 0.3461, 0.5634, 0.4222], ["Lu", 0.6156, 0.2264, 0.847], ["O", 0.4478, 0.9888, 0.4001], ["O", 0.0301, 0.2297, 0.9529], ["O", 0.4378, 0.3613, 0.0689], ["Lu", 0.7563, 0.52, 0.9354], ["Si", 0.9254, 0.4534, 0.1101], ["O", 0.5858, 0.3324, 0.5975], ["Si", 0.5684, 0.3907, 0.0613], ["O", 0.0139, 0.1835, 0.7362], ["O", 0.8473, 0.9964, 0.6561], ["O", 0.0575, 0.7774, 0.1835], ["O", 0.9303, 0.3855, 0.2322], ["O", 0.4593, 0.5414, 0.2267], ["O", 0.1006, 0.4248, 0.7628], ["O", 0.6471, 0.1386, 0.6764], ["Si", 0.8172, 0.4812, 0.5404], ["O", 0.1573, 0.8259, 0.5715], ["O", 0.7978, 0.7274, 0.4816], ["O", 0.4978, 0.5341, 0.5817], ["Si", 0.1585, 0.5153, 0.6741], ["Si", 0.3933, 0.4753, 0.3334], ["Lu", 0.2753, 0.9454, 0.3269], ["O", 0.8228, 0.5679, 0.6449], ["O", 0.8376, 0.5558, 0.0959], ["O", 0.1957, 0.0643, 0.1939], ["Si", 0.5368, 0.2063, 0.6256], ["O", 0.6981, 0.9369, 0.8379], ["O", 0.7516, 0.2542, 0.358], ["O", 0.0585, 0.4796, 0.0825], ["O", 0.1726, 0.6375, 0.7313], ["Si", 0.6463, 0.9756, 0.9548]]}, "notes_on_the_results": {"known_limit": "Against 12 measured cases on GaN and SiC, ten of this method's conduction edges were within about 0.8 eV, as often high as low. MgO's was about 3 eV too low, and that of an oxide of Al and Ti 1.5 eV too high. So a change in the barrier for electrons between insulators was no better than predicting none. "}, "run_times": ["r²SCAN and HSE06 on the channel's crystal in our DFT code (8 atoms): 8 s on 16 vCPUs (Intel Xeon).", "melt, quench and vibrations of the glass with PET-MAD, 6 runs (112 atoms): 2,171 to 2,714 s each on 4 vCPUs (AMD EPYC).", "r²SCAN relaxation of the glass in our DFT code, 6 runs (112 atoms): 118 to 541 s each on 16 vCPUs (AMD EPYC, Intel Xeon).", "levels of the glass in our DFT code, once with HSE06 and twice with dielectric-dependent PBE0, 6 runs (112 atoms): 405 to 1,145 s each on 16 vCPUs (AMD EPYC, Intel Xeon).", "melt and quench of the insulator on the channel with PET-MAD, 10 runs (278 atoms): 935 to 1,699 s each on 16 vCPUs (AMD EPYC, Intel Xeon).", "r²SCAN relaxation of the stack in our DFT code, 10 runs (374 atoms): 175 to 424 s each on 16 vCPUs (AMD EPYC, Intel Xeon)."]}